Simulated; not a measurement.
{"formula": "Pb2SmAl3O8", "space_group": "Pn-3m", "property": "point defect", "of": {"defect": "Zr on Sm's site"}, "method": {"name": "r²SCAN supercell at one k-point, searched from several starting structures in PBEsol, corrected for its size, and set against HSE06's band edges", "program": "VASP 6.6.1, with our DFT code for the band edges and the permittivity, and pydefect 0.10.1 for the correction"}, "notes": ["Charges from +1 to −1 were calculated, in a supercell of 56 atoms whose images lie 9.5 Å apart. There, at one mean-value k-point, away from Γ, VASP relaxed twelve defect structures with PBEsol, and then, with r²SCAN, the best at each charge that the defect held. A relaxation stops, often at its first step in the second functional, once it is predicted to gain under 4 meV more in the first or 8 meV in the second, and that gain is counted. One that runs out of steps may have up to 50 meV left. The size correction (after Kumagai and Oba) uses a static permittivity of 14.6.", "Where Zr has a partly filled d or f shell, its levels are less sure, since r²SCAN misplaces such a shell.", "Only the nearest neighbours are listed, so longer bonds may be left out. In such a compound of Pb, HSE06's gap may be too wide as well as too narrow, and the levels' depths err with it. The edges' error also passes into the formation energies of charged states, and of those with a shallow or localised carrier.", "The remaining notes are on the crystal's structure and ground state.", "Sm is calculated as trivalent, with its 4f electrons held in the core, so their moment and levels are left out. Its PAW file is pslibrary's, regenerated with an added f projector that was set by agreement with VASP.", "Sm's empty 4f level may really lie below the conduction band, and narrow the gap.", "The gap in r²SCAN is usually too narrow, unless a real 4f level lies inside it.", "With spin–orbit coupling a gap in r²SCAN is usually too narrow, so it needn't be nearer the real one than the gap without.", "The ground state's values with spin–orbit coupling are our DFT code's without it, plus the changes that VASP finds in r²SCAN, since our DFT code can't add it with our PAW files that hold 4f electrons in the core."], "caution": "Some of these results are doubtful; see the notes after them.", "structure": {"origin_choice": 2, "cell": {"a": 9.506}, "sites": [["Pb", "8e", 0.3832, 0.3832, 0.3832], ["Sm", "4b", 0, 0, 0], ["Al", "12f", 0.5, 0.25, 0.75], ["O", "8e", 0.1404, 0.1404, 0.1404], ["O", "24k", 0.0928, 0.0928, 0.7642]], "relaxed_in": "r²SCAN", "starting_structure": "a measured one from the Crystallography Open Database"}, "values": {"host_band_gap_eV": 4.07, "stable_charges": [1, 0], "further_charges_may_be_stable": true, "transition_levels": [{"charges": "+1/0", "above_valence_band_eV": 3.46, "below_conduction_band_eV": 0.61, "kind": "electron localised at the defect"}], "formation_energy_with_fermi_level_at_valence_band_top_eV": {"+1": -1.94, "0": 1.52, "-1": 5.8}, "formation_energy_with_fermi_level_in_mid_gap_eV": 0.1, "growth_for_these_energies": {"favours_the_defect": "most", "chemical_potentials_from_elements_at_0_K_eV": {"Zr": -6.24, "Sm": -6.04}, "in_equilibrium_with": ["the phases into which the crystal would decompose, in its place", "elemental Pb", "solid Al₂O₃ from the Materials Project", "solid PbO from the Materials Project", "solid SmAlO₃ from the Materials Project", "solid ZrO₂ from the Materials Project"]}, "unpaired_electrons_outside_4f_shells": {"+1": 0, "0": 1}, "capture_of_a_carrier": {"charge_before": 0, "captures": "hole", "zero_phonon_line_eV": 3.46, "relaxation_energy_eV": 1.04, "mean_phonon_energy_meV": 38, "huang_rhys_factor": 27.6, "classical_barrier_to_nonradiative_capture_eV": 1.41, "emission_peak_if_radiative_eV": 2.42, "emission_width_at_300_K_eV": 0.59}}, "ground_state": {"method": "r²SCAN", "program": "our DFT code", "energy_above_hull_meV_per_atom": 18, "magnetic_order_without_4f_moments": "none"}, "notes_on_the_results": {"notes": ["The perfect crystal gains by a distortion that a defect or a carrier set off in another calculation, so it is probably unstable at 0 K, and these numbers are for the undistorted form.", "Aligned by the mean electrostatic potential, HSE06's valence-band top lies 0.47 eV below r²SCAN's, and its conduction-band bottom 0.24 eV above r²SCAN's, whose gap is 3.37 eV with the supercell's settings. These values leave out spin–orbit coupling, which narrows the ground state's gap by 0.46 eV. The 4f electrons of Sm are held in the core, so any band edge, level or trapping that they would bring is left out. Unless it is said below, a deep level stays put while those edges move, so its depth changes by that edge's shift.", "At the level (+1/0) the electron is localised on a single Pb (one with 3 O neighbours). Its energy is taken from the orbital that it fills, in the distorted cell with that orbital empty, since r²SCAN would spread it out, and moves with the conduction-band bottom from r²SCAN to HSE06. It isn't known whether the defect can turn negative, since no starting structure put a second electron into the first one's distortion.", "At a charge of +1, it has 7 O at 2.05 to 2.38 Å, where Sm had 8 O at 2.31 to 2.57 Å (of which 1 O is now 3.82 Å away), and lies 0.3 Å off the site, and one O atom has moved 1.0 Å away from the defect's site. At a charge of 0 the defect has the localised electron. 59% of its orbital is on one Pb. The Pb's 3 bonds to O, of 2.35 to 2.48 Å, lengthen by between 0.05 and 0.66 Å. The Pb moves 0.58 Å relative to those neighbours.", "At a charge of −1 it or the atoms near it can rearrange, but the best such structure that was found misses being stable by 0.20 eV where it comes nearest: it has 7 O at 1.99 to 2.41 Å, where Sm had 8 O at 2.31 to 2.57 Å (of which 1 O is now 3.84 Å away), and lies 0.3 Å off the site, and one O atom has moved 0.9 Å away from the defect's site.", "These energies put the crystal 18 meV per atom above its competing phases of other formulas, which is within the functional's error, so it is taken as level with them, which narrows the chemical potentials' range or fixes them.", "At a charge of 0 the defect can capture a hole from the valence-band top, which frees 3.46 eV. The atoms then move, by 7.3 amu^½ Å in mass-weighted distance, and give 1.04 eV to phonons, so the emission peaks at 2.42 eV. Of that relaxation, 0.31 eV is the correction for the cell's size, mostly for the ions' polarisation beyond it. The motion and its forces are only those within the cell. By the forces that set off that motion, the phonons' mean energy is 38 meV, and so the Huang–Rhys factor is 28. That makes the band 0.47 eV wide at half its height in the cold, and 0.59 eV at 300 K. The two states' parabolas cross 1.4 eV up, which is the classical barrier to capture without light. Any error in HSE06's gap passes into these energies. Stiff modes rule the phonons' mean energy, so the Huang–Rhys factor is a lower bound. This isn't the light of a transition within Zr's own d or f shells, which wasn't calculated. The hole is taken from its band's edge, though by this method it first traps itself in this crystal, by 0.58 eV, which would lower the zero-phonon line by as much. In our tests in GaN, this method's emission peaks were 0.15 to 0.9 eV too low.", "By this method an electron also traps itself in the perfect crystal, by perhaps 0.24 eV, so no more than the rest of its depth binds it to the defect.", "O₂ is taken as no richer than at 1000 K and 1 bar, and all else is at 0 K. With the Fermi level less than 1.94 eV above the valence-band top its energy is below zero, so it would form until it had pushed the Fermi level back.", "The remaining notes are on the crystal's structure and ground state.", "The ground state's band edges weren't searched for again with spin–orbit coupling, so its gap with that may be too wide."], "on_the_method": {"known_error": "Twenty donors' levels were 0.15 eV from measured ones on average, but the seven deeper than 0.1 eV were 0.4 off and the worst 1.4; formation energies were 0.5 eV off for Schottky and Frenkel pairs, nearly all in halides, and a like calculation of neutral oxygen vacancies was 0.8 eV off."}}, "run_times": {"this_property": ["Our DFT code, r²SCAN single point (56 atoms, 3×3×3 k-mesh): 30 s on 4 vCPUs (Intel Xeon).", "Our DFT code, HSE06 single point with band energies (56 atoms, 2×2×2 k-mesh, bands at 1 k-point): 3.1 min on 32 vCPUs (Intel Xeon).", "Our DFT code, r²SCAN single point with band energies (56 atoms, 3×3×3 k-mesh, bands at 4 k-points): 13 s on 16 vCPUs (Intel Xeon).", "Our DFT code, r²SCAN DFPT Γ-point phonons, permittivity and Born charges with their ground state (56 atoms, 3×3×3 k-mesh): 25 min on 16 vCPUs (AMD EPYC).", "pydefect, finite-size charge corrections, 19 runs: 1 to 5 s each on 4 vCPUs (AMD EPYC), summing to 46 s.", "Its runs, timed or not, include those on the perfect crystal, and any on an element, but not those behind its hull of competing phases."]}}